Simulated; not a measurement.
{"formula": "Sr2RhIrSn4", "space_group": "Amm2", "property": "Bader charges", "method": {"name": "r²SCAN, with Bader's analysis of the density", "program": "our DFT code", "known_error": "In our tests on over 100 crystals, our DFT code's and VASP's mean charges of an element differed by 0.01 e in the median, and by about 0.3 e at most, in perchlorates, where our DFT code's match a calculation with all the electrons."}, "notes": ["Sites are numbered by element in the order of the structure's list, and are given only where an element's atoms differ by 0.05 e or more.", "A Bader charge is not an oxidation state: in a salt it's usually smaller, and in an alloy it also counts how the atoms share the space.", "Our own script averages the atoms' charges, and gives any maximum of the density on a bond between two like atoms of a non-metal or metalloid to those atoms.", "Electrons between the atoms, as in an electride, count as an atom's unless the density has a maximum there.", "The values leave out spin–orbit coupling."], "structure": {"cell": {"a": 7.652, "b": 4.371, "c": 11.683}, "sites": [["Sr", "2a", 0, 0, 0], ["Sr", "2b", 0.5, 0, 0.1178], ["Rh", "2a", 0, 0, 0.2736], ["Ir", "2b", 0.5, 0, 0.8438], ["Sn", "4c", 0.1991, 0, 0.7146], ["Sn", "4c", 0.2998, 0, 0.4006]], "relaxed_in": "r²SCAN", "starting_structure": "a calculated one from the Open Quantum Materials Database"}, "values": {"mean_charges_e": {"Sr": 1.37, "Rh": -1.12, "Ir": -1.49, "Sn": -0.03}, "charges_of_unlike_sites_e": {"Sn1": -0.07, "Sn2": 0.01}, "mean_basin_volumes_Å3": {"Sr": 19.5, "Rh": 23.4, "Ir": 26.5, "Sn": 26.6}}, "ground_state": {"method": "r²SCAN", "program": "our DFT code", "energy_above_hull_meV_per_atom": 2, "magnetic_order": "none"}, "run_times": {"this_property": ["Our DFT code, r²SCAN single point with Bader charges (8 atoms, 540 k-points): 39 s on 4 vCPUs (AMD EPYC)."]}}